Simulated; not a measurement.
{"formula": "Hf3NiPd2GaAl2", "space_group": "Amm2", "property": "optical response and colour of a metal", "method": {"name": "r²SCAN", "program": "dft", "known_error": "In our tests on 21 metals, its reflectance near 633 nm missed the measured one by 4 percentage points in the median, but by 19 to 28 in copper, TiN and AuAl₂, and in an earlier test by 38 in VN."}, "notes": ["The spectrum is that of independent particles, without local fields or spin–orbit coupling. The free electrons' damping isn't calculated, but taken as 0.1 eV. The transitions between bands are smeared by 0.1 eV, and their lifetimes, which would smooth peaks and dips, are left out.", "A reflectance is a flat surface's at normal incidence, and the colour is that of its mirror reflection in daylight. They and ε are means over polarisations. The film is free-standing and has that mean ε, and the sunlight is AM1.5G. The sphere is far smaller than the wavelength, and a value for a range is a mean over photon energy.", "The lowest plasmon is taken as the first energy at which ε₁ rises through zero with an ε₂ under 2, or under 5 if that zero is sharp. The strongest peak of energy loss can lie far higher. Over 8 eV ε₁ often grazes zero, so the plasmon can be many eV wide, and another zero could have counted. Its energy hasn't been tested against measurement."], "caution": "Some of these results are doubtful; see the notes after them.", "values": {"unscreened_plasma_energy_of_free_electrons_eV": 3.06, "least_unscreened_plasma_energy_over_polarisations_eV": 0.98, "polarisation_of_plasmon_and_onset": "along a", "lowest_plasmon_eV": 16.63, "interband_onset_eV": null, "reflectance_percent": {"450 nm": 52, "550 nm": 55, "633 nm": 56, "650 nm": 56}, "permittivity_at_633_nm": {"ε1": 4.6, "ε2": 25}, "interband_ε2": {"0.5 eV": 8.4, "0.75 eV": 27, "1 eV": 35, "1.25 eV": 34, "1.5 eV": 30, "2 eV": 25, "3 eV": 15, "5 eV": 9.9}, "colour_CIELAB": {"L*": 79, "a*": 0, "b*": 3, "C*": 3}, "sunlight_absorbed_by_an_opaque_piece_percent": 44, "daylight_through_a_10_nm_film_percent": 19, "width_of_hyperbolic_range_eV": 0.38, "absorption_of_a_small_sphere_in_water_um2_per_um3": {"400 to 700 nm": 13, "700 to 1350 nm": 3.7}, "mean_interband_ε2_from_800_to_2500_nm": 29}, "structure": {"cell": {"a": 3.461, "b": 12.185, "c": 7.086}, "sites": [["Hf", "2a", 0, 0, 0], ["Hf", "4d", 0, 0.1956, 0.4051], ["Ni", "2a", 0, 0, 0.6024], ["Pd", "4e", 0.5, 0.1688, 0.101], ["Ga", "2b", 0.5, 0, 0.3519], ["Al", "4e", 0.5, 0.1221, 0.7282]], "relaxed_in": "r²SCAN", "starting_structure": "a calculated one from the Open Quantum Materials Database"}, "ground_state": {"method": "r²SCAN", "program": "dft", "energy_above_hull_meV_per_atom": 10, "magnetic_order": "none"}, "notes_on_the_results": {"notes": ["The free electrons' plasma energy is 3.06 eV (5.1 along a, 1.0 along b and 1.1 along c). The plasmon is given for light polarised along a, where the crystal conducts best. That polarisation's ε₁ first rises through zero at 0.76 eV, but with an ε₂ of 16 that is too damped to count as a plasmon. The lowest zero that is sharp, or has little loss, is the plasmon at 16.63 eV.", "Up to 8 eV, the mean ε₂ of the transitions between bands has a local peak of 36 at 1.0 eV. For light polarised along a, the ε₂ of the transitions between bands is already over 1 at 0.3 eV, the lowest energy that is looked at, so no onset is given. A clear window, in which it stays under 1 just above the plasmon, is looked for only where the plasmon lies under 5 eV.", "At 633 nm, by axis, ε is −2.4 + 20i along a, 6.4 + 27i along b and 10 + 29i along c.", "The absorption of a small sphere of it in water has no strong, clear peak between 0.5 and 5 eV, but rises to 53 μm² per μm³ by 5 eV. The sphere's plasmon needs ε₁ near −3.5 and a small ε₂.", "From 0.3 eV, the lowest energy that is looked at, to 0.68 eV the crystal is hyperbolic: ε₁ is negative for one polarisation and positive for another, and in both larger in size than ε₂. The loss matters least at 0.45 eV, where ε is −91 + 31i along a, 46 + 9.3i along b and 48 + 8.5i along c. Its upper end is set by the negative ε₁, and just beyond it ε is −13 + 13i along a.", "Its free electrons move almost only along one direction. Such a metal often opens a gap by a Peierls distortion, which needs a larger cell or less symmetry than the relaxation allows."]}, "run_times": {"this_property": ["r²SCAN single point with independent-particle optics (9 atoms, 396 k-points, 99-point k-mesh for the optics, 152 bands, k·p interpolation between the k-points): 98 s on 4 vCPUs (AMD EPYC)."]}}